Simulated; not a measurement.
{"formula": "LiTlO2", "space_group": "I4_1/amd", "property": "spin–orbit splittings at the band edges", "method": {"name": "r²SCAN with spin–orbit coupling", "program": "dft", "known_error": "In our tests on 11 semiconductors with no atom heavier than tellurium, r²SCAN's split-off energies were typically 5% under the measured ones (in Carrier and Wei, arXiv:cond-mat/0403409), while its gaps are usually too narrow, and its spin splittings have had only one test against measurement (Sakano et al., arXiv:1205.3005)."}, "notes": ["The bands, and so the gap, were made self-consistent with spin–orbit coupling, with no atom moved.", "The crystal has an inversion, which with time reversal keeps every level twofold, so no band's spins are split.", "Coordinates of k are in the reciprocal axes of the conventional cell.", "The remaining notes are on the crystal's structure and ground state.", "A real form can lie above another if it is made at high pressure or temperature. DFT can also misrank two forms, as r²SCAN puts rutile above anatase, and hcp Co above bcc."], "structure": {"origin_choice": 2, "cell": {"a": 4.566, "c": 9.166}, "sites": [["Li", "4a", 0, 0.75, 0.125], ["Tl", "4b", 0, 0.25, 0.375], ["O", "8e", 0, 0.25, 0.1301]], "relaxed_in": "r²SCAN", "starting_structure": "a calculated one from the Materials Project"}, "values": {"r²SCAN_gap_without_the_coupling_eV": 0.63, "r²SCAN_gap_with_the_coupling_eV": 0.6, "valence_top_at": "near k = (0.48, 0.48, 0)", "conduction_bottom_at": "Γ", "valence_spin_splitting_meV": 0, "valence_spin_splitting_coefficient_α_eV_Å": 0, "conduction_spin_splitting_meV": 0, "conduction_spin_splitting_coefficient_α_eV_Å": 0}, "ground_state": {"method": "r²SCAN", "program": "dft", "energy_above_hull_meV_per_atom": 41, "magnetic_order": "none"}, "notes_on_the_results": {"notes": ["Without the coupling, neither edge is a threefold level that lies clear of the other bands, so no split-off energy is given.", "The remaining notes are on the crystal's structure and ground state.", "The crystal lies 41 meV per atom above another structure of this formula, one from our own calculations in space group P4/nmm.", "At its size, the gap in r²SCAN is typically 20 to 40% too narrow, by our tests, and can be under half the real one."]}, "run_times": {"this_property": ["r²SCAN+SOC single point with band energies (8 atoms, 147 k-points, with a search for the band edges over many further k-points): 7 s on 16 vCPUs (AMD EPYC)."]}}